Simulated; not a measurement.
{"formula": "AgZrO(AsO4)", "space_group": "C2/c", "property": "elastic stiffness", "method": {"name": "r²SCAN, from the stresses under small strains with the atoms relaxed, at 0 K", "program": "dft", "known_error": "In our tests of r²SCAN on semiconductors and insulators without moments, the bulk modulus was typically 6% from the measured one (167 crystals), and the shear modulus 4%, mostly too high (57)."}, "notes": ["The remaining notes are on the crystal's structure and ground state.", "r²SCAN puts Cu's and Ag's filled d levels too high, so such a compound's gap is typically 0.8 to 1.5 eV too narrow, and can close."], "caution": "Some of these results are doubtful; see the notes after them.", "values": {"bulk_modulus_GPa": null, "shear_modulus_GPa": null, "young_modulus_GPa": null, "poisson_ratio": null, "elastically_stable": null, "elastic_constants_GPa": null, "density_g_per_cm3": 5.24}, "structure": {"cell": {"a": 7.191, "b": 9.022, "c": 7.657, "beta": 115.51}, "sites": [["Ag", "4e", 0, 0.3226, 0.25], ["Zr", "4a", 0, 0, 0], ["As", "4e", 0, 0.6751, 0.25], ["O", "4e", 0, 0.0717, 0.25], ["O", "8f", 0.0878, 0.2182, 0.6205], ["O", "8f", 0.1844, 0.4393, 0.9018]], "relaxed_in": "r²SCAN", "starting_structure": "a calculated one from the Alexandria database"}, "ground_state": {"method": "r²SCAN", "program": "dft", "energy_above_hull_meV_per_atom": 27, "magnetic_order": "none"}, "notes_on_the_results": {"notes": ["A strain of about 1% moves atoms by up to 0.21 Å, too far for the stresses to be taken as linear in it, so there are no reliable elastic constants. The crystal is very soft along that motion, or unstable. Atoms of the site O3, counting that element's sites in the structure's order, move furthest, one of them roughly along [012], under the strain ε₂ = +1%, ε₄ = −1.5% (x along a and y in the plane of a and b).", "A linear fit to the stresses all the same gives, in GPa, C₁₁ = 77.5, C₁₂ = 71.1, C₁₃ = 38.0, C₂₂ = 216, C₂₃ = 85.1, C₃₃ = 155, C₄₄ = −4.4, C₅₅ = 59.7, C₆₆ = 14.9, C₁₅ = 22.4, C₂₅ = 7.1, C₃₅ = −21.9, C₄₆ = −18.2 (atoms relaxed under strains of about 1%, x along a and y in the plane of a and b). By those the crystal would be mechanically unstable, but such a fit can't show that it is. These numbers may be far off, and don't count as results."]}, "run_times": {"this_property": ["r²SCAN relaxation in a fixed cell for the elastic constants, 8 runs (16 atoms, 100 k-points): from 14 s (5 steps) to 44 s (8 steps) on 16 vCPUs, summing to 3.1 min."]}}